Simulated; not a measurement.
{"formula": "YAuSi", "space_group": "P6_3/mmc", "property": "phonon-limited electrical resistivity", "method": {"name": "An attempt at harmonic phonons and their coupling to the electrons by linear response in PBEsol, with spin–orbit coupling", "program": "dft", "known_error": "In our tests on 16 heavy metals it gave 0.6 to 1.3 times the measured resistivities, and typically 0.85 times."}, "notes": ["The second relaxation has no spin–orbit coupling.", "It's in PBEsol since the DFT code's linear response in r²SCAN doesn't take spin–orbit coupling.", "The remaining notes are on the crystal's structure and ground state.", "A measured crystal that otherwise matches it is reported with a distortion to a lower symmetry, which the calculated one lacks."], "structure": {"cell": {"a": 4.247, "c": 7.947}, "sites": [["Y", "2a", 0, 0, 0], ["Au", "2c", "1/3", "2/3", 0.25], ["Si", "2d", "1/3", "2/3", 0.75]], "relaxed_in": "r²SCAN", "starting_structure": "a measured one from the Crystallography Open Database"}, "values": {"resistivity_300K_microohm_cm": null}, "ground_state": {"method": "r²SCAN", "program": "dft", "energy_above_hull_meV_per_atom": 0, "magnetic_order": "none"}, "notes_on_the_results": {"notes": ["No value is given. In PBEsol it has an imaginary harmonic phonon, of 9.4i meV at Γ. The crystal may distort, or be held by its atoms' own motion, or the functional may be wrong. In that phonon, Si has 92% of the atoms' mean square displacement. That displacement is 100% along c. Of the mean square motion between Si and its nearest neighbours (Au), nearly all is across the bonds. The run stops at the first phonon past about 2.5i meV, so any that it hadn't reached may be more strongly imaginary. For the linear response, the crystal was first relaxed again in PBEsol, where its volume is 3.0% smaller and its cell's proportions change by 2%.", "The remaining notes are on the crystal's structure and ground state.", "The crystal's relaxation began in space group P6_3mc with 6 atoms in the primitive cell, and ended within 0.03 Å of the higher symmetry of space group P6_3/mmc."]}, "run_times": {"this_property": ["PBEsol single point, 2 runs (6 atoms): 7 s (81 k-points) and 10 s (1,008 k-points) on 4 vCPUs (AMD EPYC).", "PBEsol relaxation (6 atoms, 405 k-points, 5 steps): 16 s on 4 vCPUs (AMD EPYC).", "PBEsol+SOC DFPT electron–phonon coupling with its ground state, Boltzmann resistivity and Eliashberg equations, stopped early after an imaginary phonon (6 atoms, 486 k-points, 18-point q-mesh): 2.0 min on 60 vCPUs (Intel Xeon).", "Together these used 2.1 vCPU-hours."]}}